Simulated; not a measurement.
{"property": "migration barrier of a dopant or an impurity", "host": "Si", "host_structure": "diamond-cubic", "guest": "C", "defect": "interstitial C", "charge": 0, "unpaired_electrons": 0, "choice_of_charge": "A rough first look in r²SCAN tried the charges +4, +2, 0 and −2, and set aside +4, for which it had no lowest form that held its carriers. This one was taken as the lowest of the rest over part of the gap. It needn't be the stable one at a given Fermi level.", "definition": "The highest point of the lowest path that was found on which the guest can travel without end in at least one direction, counted from the defect's lowest form (a form is a relaxed local minimum), at a fixed charge and spin. As for diffusion in equilibrium, the path needn't pass through that form, though a guest that starts there has to get out of it first. The guest may take a host atom's site while that atom stays beside it (within 3.3 Å for the lowest form, unless the path has a lower one, and about 4.7 Å on the way, or 0.3 Å more in the larger cell). It leaves out the energy to form the defect, and any trapping at others.", "method": "Plane-wave PAW DFT in our DFT code, on the host's r²SCAN lattice, with the supercell fixed and all atoms free. Forms were relaxed from many starts and joined by climbing-image elastic bands, in r²SCAN at 420 eV, in 64 sites with 2×2×2 k-points. The search then went on from its low forms and hops in 216 sites with one mean-value k-point. In all it took 150 relaxations and 110 bands in r²SCAN. r²SCAN's barrier is from single points on the deciding structures, at 520 eV with 2×2×2 k-points. HSE06's adds to each of those the change from r²SCAN to HSE06 in the 64-site cell, where both relaxed the forms and the bands. HSE06 had no search of its own. The barrier has no spin polarisation. Single points at 420 eV, with the searches' k-points, then tested the lowest form and the highest saddle against r²SCAN's triplet and, if that lay under 2.5 eV above, against a start with opposite spins. Warnings about magnetism can come from those. There is no zero-point, thermal, spin–orbit or added dispersion term.", "known_errors": "Against measured barriers of interstitials, r²SCAN missed 13 in covalent semiconductors, mostly silicon, by 0.11 eV on average (at worst 0.75 too low); 5 of H, Li and He in TiO₂, SnO₂ and In₂O₃ by 0.42 eV on average (at worst 1.15 too low); and 10 loosely measured ones, most in nitrides, by 0.43 eV on average (at worst 1.15 too low). HSE06 did about as well. None was of a halogen or in HfO₂, ZrO₂ or Al₂O₃, and a measured barrier can include trapping or be along a harder direction. The search can miss a lower form or path. A second one, with other random starts and twice the effort, moved 3 of 97 barriers by over 0.1 eV. VASP, on the same structures, came within 0.02 eV of 18 r²SCAN barriers of closed-shell defects in hosts with a gap, on average, and 0.11 at worst.", "migration_barrier_eV": {"r2SCAN": 0.65, "HSE06": 0.74}, "r2SCAN_barrier_is_for_travel": "in all three dimensions", "directions": {"about": "These are r²SCAN's as relaxed, and those by extent count from form A. Directions and planes are in the conventional cell, and stand for their equivalents, which together may span more dimensions than one path does. All but the lowest had a lighter search, and so are upper bounds.", "r2SCAN_barriers_by_extent_of_travel_eV": {"in all three dimensions": 0.67}}, "path": {"about": "Structures and energies here are r²SCAN's as relaxed, before the final single points, and energies count from form A. A letter stands for all of a form's copies by symmetry, and a hop may be taken either way. Up to five of the lowest forms are listed, with those on the path. Other atoms than those named may lie well off their sites.", "forms": {"A": {"r2SCAN_energy_eV": 0.0, "is": "C between the sites. Nearest to the guest are 3 Si at 1.73 to 1.81 Å."}, "B": {"r2SCAN_energy_eV": 0.6, "is": "C 0.7 Å from a site of Si, with a displaced Si atom 1.9 Å from it. Nearest to the guest are 4 Si at 1.87 to 1.99 Å."}, "C": {"r2SCAN_energy_eV": 0.83, "is": "C 0.6 Å from a site of Si, with a displaced Si atom 1.9 Å from it. Nearest to the guest are 4 Si at 1.87 to 2.04 Å."}}, "hops": [{"hop": 1, "between": ["A", "A"], "largest_moves": "C by 1.4 Å", "r2SCAN_energies_along_it_eV": [0.04, 0.15, 0.48, 0.67, 0.33, 0.04], "is_the_highest": true}], "a_sequence_of_hops_that_repeats": [1], "at_the_highest_saddle": "Nearest to the guest are 4 Si at 1.86 to 2.04 Å."}, "other_spins_with_energies_over_this_lowest_form": [{"unpaired_electrons": 2, "lowest_form_eV": {"r2SCAN": 0.18, "HSE06": 0.25}, "top_of_its_path_eV": {"r2SCAN": 0.89, "HSE06": 0.96}}], "r2SCAN_as_relaxed_by_sites_in_the_supercell_eV": {"64": 0.56, "216": 0.67, "64, for the larger cell's form and saddle": 0.56}, "structures": {"about": "The cells are the host's r²SCAN ones. The atoms are those within 4.5 Å of the guest, in Å from it, as r²SCAN relaxed them. The saddle needn't lie beside the lowest form.", "space_group": "Fd-3m (227)", "conventional_cell_ang": [[5.444, 0.0, 0.0], [0.0, 5.444, 0.0], [0.0, 0.0, 5.444]], "supercell_ang": [[0.0, -16.332, 0.0], [-16.332, 0.0, 0.0], [0.0, 0.0, -16.332]], "lowest_form": ["C 0.00 0.00 0.00", "Si 1.73 -0.02 0.01", "Si -0.51 1.22 1.23", "Si -0.51 -1.23 -1.22", "Si -1.72 2.77 -0.01", "Si -1.72 0.01 -2.78", "Si -1.72 -0.02 2.78", "Si -1.72 -2.78 0.02", "Si 2.69 1.45 -1.46", "Si 2.70 -1.48 1.48", "Si -3.04 1.37 -1.38", "Si -3.04 -1.39 1.39", "Si 1.05 2.56 2.58", "Si 1.05 -2.58 -2.57", "Si 1.09 2.69 -2.69", "Si 1.09 -2.71 2.71", "Si -0.28 4.06 -1.34", "Si -0.27 1.34 -4.07", "Si -0.27 -1.36 4.07", "Si -0.27 -4.08 1.35", "Si -4.37 -0.01 0.00"], "highest_saddle": ["C 0.00 0.00 0.00", "Si -1.78 -0.02 -0.55", "Si -0.02 -1.78 0.54", "Si 1.04 0.03 1.75", "Si 0.03 1.04 -1.75", "Si 2.67 1.30 0.66", "Si 1.30 2.67 -0.66", "Si 1.32 -3.07 -0.78", "Si -3.07 1.33 0.78", "Si -0.20 1.22 3.37", "Si 1.22 -0.20 -3.37", "Si -1.55 2.61 2.05", "Si 2.61 -1.55 -2.05", "Si -2.87 -1.55 -1.99", "Si -1.55 -2.87 1.99", "Si 3.94 -0.15 -0.69", "Si -0.15 3.94 0.68", "Si 2.45 -1.43 3.26", "Si -1.44 2.45 -3.26"]}, "warnings_in_any_run_including_those_set_aside": {"cutoff_below_recommended": "The cutoff of 420 eV is below the recommended 500 eV.", "neb_end_point": "The last end point has a residual force of 0.0813 eV/Å, so the barrier from this end point is underestimated.", "lost_moment": "An atom or the cell lost its initial magnetic moment.", "changed_spin": "The magnetic moment of an atom or the cell changed by 0.1 Bohr magnetons between two SCF runs.", "neb_electronic_states": "The barrier may be based on energies from two different electronic states."}, "run_times": ["a first look at one charge, with several r²SCAN relaxations side by side, in our DFT code (65 atoms): 195 s on 16 vCPUs (AMD EPYC).", "a stretch of the search, which is many r²SCAN relaxations and elastic bands, in our DFT code, 8 runs (65 to 217 atoms): 1,914 to 6,701 s each on 16 vCPUs (AMD EPYC).", "r²SCAN single point, in our DFT code, 6 runs (65 atoms): 15 to 31 s each on 16 vCPUs (AMD EPYC).", "r²SCAN single point, at the higher cutoff and on the finer mesh, in our DFT code, 4 runs (217 atoms): 133 to 307 s each on 16 vCPUs (AMD EPYC).", "relaxations in r²SCAN and then in HSE06, in our DFT code, 2 runs (65 atoms): 111 to 277 s each on 16 vCPUs (AMD EPYC).", "elastic bands in r²SCAN and then in HSE06, with their ends' relaxations, in our DFT code, 2 runs (65 atoms): 435 to 922 s each on 16 vCPUs (AMD EPYC).", "HSE06 single point, in our DFT code, 2 runs (65 atoms): 67 to 167 s each on 16 vCPUs (AMD EPYC).", "r²SCAN single points that test a closed shell against spin-polarised states, in our DFT code (217 atoms): 370 s on 16 vCPUs (AMD EPYC).", "r²SCAN and HSE06 single points that test a closed shell against spin-polarised states, in our DFT code, 2 runs (65 atoms): 448 to 573 s each on 16 vCPUs (AMD EPYC)."]}